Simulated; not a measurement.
{"subject": "Diffusion of S in place of Sc, with one Sc vacancy, along the coincidence interface of Al3Sc(111) with O-terminated α-quartz SiO2(0001)", "series": ["Vacancies, alone or with a guest, diffusing along the coincidence interface of Al3Sc(111) with O-terminated α-quartz SiO2(0001), in which the moving element changes", "Diffusion of S in place of Sc, with one Sc vacancy, along interfaces of Al3Sc (L12), in which the liner or cap changes"], "method": "Plane-wave PAW r²SCAN, at a cutoff of 540 eV, with no spin–orbit coupling, zero-point energy, tunnelling or entropy. The periodic cell has 148 sites and one defect, 10.0 Å from its images. Its size is fixed, as are the atoms at its second interface, 15.5 Å away through the Al3Sc and 10.6 Å on the other side. The perfect crystal's cell has 108 sites, and meshes that are about as dense. A learned potential proposed the defect's forms and the hops between them, some of several atoms at once, from 4.5 Å into the Al3Sc, where heights are negative, to 1.0 Å beyond the interface. The guest wasn't tried on the sites of the SiO2 or inside that, where it may lie lower. An optimiser of ours then relaxed on r²SCAN's forces the forms that might be lowest, and the forms and saddles of the lowest routes, aiming at 0.03 eV/Å, on 4 k-points and with a Gaussian smearing of 0.25 eV. Those runs had no spin. It passed by those of the host's hops that the potential, corrected by the case's DFT results, put about 0.3 eV or more under their route's top. For some lesser hop it found only a path that stays under the route's top, and no saddle. Hops in which atoms pass from site to site in a ring round the cell, or that take an antisite about half its width from the rest of the defect, were left out. Each relaxed hop was traced from end to end, in steps that move no atom by more than about 1 Å, so a short one may have no points but its ends and its top. No frequencies were calculated. Each energy is a single point on 27 k-points, with a search for lower electronic states, extrapolated from a smearing of 0.15 eV. There the program solves a few k-points and interpolates to the rest, and the search's trials take a coarser mesh. The other methods are such single points on r²SCAN's deciding structures, on 27 k-points, scaled to their own volume of Al3Sc: PBEsol (510 eV, lengths × 0.9961) and RPBE (510 eV, lengths × 1.0128). Lengths, charges and moments are r²SCAN's. A route is a chain of hops that carries S on without end, at least partly along the named direction, and its migration barrier is its highest point over that defect's lowest form. A guest and its vacancy or extra atom travel together, within about half the cell's width, so routes on which they part are left out. Of the host's atoms only Sc was sent from site to site, so forms and routes with antisites weren't sought, though any that turned up count. They could raise or lower the barrier. Each migration barrier counts from the lowest state in its own cell, so where the interface binds the mover it can have a higher one than the crystal and still carry more.", "known_errors": "In random cases without a gap, a second search, twice as hard and on another potential, changed the easiest direction's value by 0.03 eV on average (2% of the mean value), and by over 0.1 eV in 4 of 32, and the other direction's by 0.02 eV on average (1% of the mean value), and by over 0.1 eV in 3 of 32. In tests, mostly of metals' grain boundaries, a new search in a cell of about twice the area changed the easiest direction's value by 0.15 eV on average (8% of the mean value), and by over 0.1 eV in 7 of 12, and the other direction's by 0.13 eV on average (6% of the mean value), and by over 0.1 eV in 3 of 11. One ordered boundary or interface at 0 K isn't a real one, which is more disordered and has many routes. ", "lab_check": "This sort missed its lab check, of activation energies along wires' interfaces. Differences between liners or caps were off by 0.39 eV, or 128% of their measured size. Real liners and caps are often amorphous, and ours are crystals.", "clean_interface": {"method": "r²SCAN", "surface_cells_of_wire_and_partner": [3, 4], "angle_between_their_shortest_lattice_vectors_deg": 30.0, "wire_strain_percent": 0, "partner_principal_strains_percent": [1.7, 1.7], "wire_thickness_A": 15.5, "partner_thickness_A": 10.6, "wire_atoms_in_a_full_layer": 12, "wire_atoms_added_at_the_interface": 8, "wires_outer_layers": [{"atoms": 8, "spacing_from_the_partners_first_layer_A": 1.27}], "pairs_across_the_interface": {"Al-O": {"shortest_A": 1.75, "within_2.24_A": {"pairs_per_nm2": 10.4, "mean_A": 1.86}}, "Al-Si": {"shortest_A": 2.98}, "Sc-O": {"shortest_A": 2.05, "within_2.83_A": {"pairs_per_nm2": 6.9, "mean_A": 2.21}}, "Sc-Si": {"shortest_A": 3.06, "within_3.37_A": {"pairs_per_nm2": 2.3, "mean_A": 3.07}}}, "work_of_parting_one_layer_within_the_wire_J_m2": 2.08, "partner": "Every layer of it has distorted, by 0.23 to 0.9 Å.", "found_by": "learned potentials' searches over translations and the number of the wire's formula units, with the lowest forms relaxed in r²SCAN. The orientation and termination were chosen, and the interface was kept sharp."}, "doubts": ["Some of these results are doubtful; see the notes after them."], "in_the_perfect_crystal": [{"defect": "S in place of Sc, with one Sc vacancy", "searched": {"PET-MAD": {"starts": 15, "forms": 45, "paths": 227}, "r²SCAN": {"forms": 11, "paths": 8, "further_tops_looked_at": 6}}, "forms": [{"form": "A", "S": {"neighbours_A": {"Al": [2.33, 2.33, 2.33, 2.34]}, "next_atom_beyond_those_A": 3.15, "Voronoi_volume_A3": 17.6, "from_the_nearest_Sc_site_A": 1.25, "Bader_charge_e": -2.04}, "emptiest_Sc_site_before_it_was_emptied": {"neighbours_A": {"Al": [2.89, 2.89, 2.89, 2.89, 2.89, 2.89, 2.89, 2.89, 2.89, 2.89, 2.89, 2.89]}, "next_atom_beyond_those_A": 4.09, "Voronoi_volume_A3": 17.1}, "nearest_atom_to_that_site_now_A": 2.82, "S_to_that_A": 2.84, "over_the_lowest_form_eV": {"r²SCAN": 0.0}}, {"form": "B", "S": {"neighbours_A": {"Al": [2.34, 2.34, 2.39, 2.46]}, "next_atom_beyond_those_A": 2.77, "Voronoi_volume_A3": 16.8, "from_the_nearest_Sc_site_A": 1.32, "Bader_charge_e": -2.02}, "emptiest_Sc_site_before_it_was_emptied": {"neighbours_A": {"Al": [2.89, 2.89, 2.89, 2.89, 2.89, 2.89, 2.89, 2.89, 2.89, 2.89, 2.89, 2.89]}, "next_atom_beyond_those_A": 4.09, "Voronoi_volume_A3": 17.1}, "nearest_atom_to_that_site_now_A": 2.47, "S_to_that_A": 4.76, "over_the_lowest_form_eV": {"r²SCAN": 0.07}}, {"form": "C", "S": {"neighbours_A": {"Sc": [2.59, 2.81], "Al": [2.69, 2.74, 2.83, 2.89, 3.0, 3.05, 3.08, 3.13, 3.22]}, "next_atom_beyond_those_A": 3.82, "Voronoi_volume_A3": 18.4, "from_the_nearest_Sc_site_A": 2.58, "Bader_charge_e": -1.48}, "antisites": ["Al on Sc, 4.1 Å from the empty site", "S on Al, 2.9 Å from the empty site"], "element_of_the_empty_site": "Sc", "emptiest_Sc_site_before_it_was_emptied": {"neighbours_A": {"Al": [2.89, 2.89, 2.89, 2.89, 2.89, 2.89, 2.89, 2.89, 2.89, 2.89, 2.89, 2.89]}, "next_atom_beyond_those_A": 4.09, "Voronoi_volume_A3": 17.1}, "nearest_atom_to_that_site_now_A": 0.04, "S_to_that_A": 3.2, "host_atoms_well_off_their_sites": 1, "over_the_lowest_form_eV": {"r²SCAN": 0.64}}, {"form": "D", "S": {"neighbours_A": {"Al": [2.35, 2.42, 2.42], "Sc": [2.44]}, "next_atom_beyond_those_A": 2.9, "Voronoi_volume_A3": 16.3, "from_the_nearest_Sc_site_A": 0.85, "Bader_charge_e": -1.88}, "antisites": ["Al on Sc, 5.8 Å from the empty site", "Sc on Al, 2.9 Å from the empty site"], "atoms_between_sites": ["S"], "element_of_the_empty_site": "Sc", "emptiest_Sc_site_before_it_was_emptied": {"neighbours_A": {"Al": [2.89, 2.89, 2.89, 2.89, 2.89, 2.89, 2.89, 2.89, 2.89, 2.89, 2.89, 2.89]}, "next_atom_beyond_those_A": 4.09, "Voronoi_volume_A3": 17.1}, "nearest_atom_to_that_site_now_A": 0.07, "S_to_that_A": 3.26, "host_atoms_well_off_their_sites": 2, "over_the_lowest_form_eV": {"r²SCAN": 2.45}}], "main_hops": [{"hop": 1, "between_forms": ["C", "D"], "atoms_that_move_A": [["Sc", 2.78], ["S", 2.57]], "S_at_the_top": {"neighbours_A": {"Al": [2.35, 2.35, 2.6], "Sc": [2.46]}, "next_atom_beyond_those_A": 3.01, "Voronoi_volume_A3": 17.2, "Bader_charge_e": -1.78}, "top_over_its_two_ends_eV": {"r²SCAN": [2.28, 0.47]}, "top_over_the_lowest_form_eV": {"r²SCAN": 2.92}}], "lowest_route_in_any_direction": {"hops_in_a_repeat": 27, "repeat_A": 4.09, "highest_hop": 1, "migration_barrier_eV": {"r²SCAN": 2.92, "PBEsol": 2.63, "RPBE": 2.46}}}], "at_the_interface": [{"defect": "S in place of Sc, with one Sc vacancy", "searched": {"PET-MAD": {"starts": 52, "forms": 133, "paths": 314}, "r²SCAN": {"forms": 32, "paths": 12, "further_tops_looked_at": 22}}, "forms": [{"form": "A", "S": {"height_A": -0.93, "neighbours_A": {"Al": [2.44, 2.49, 2.62, 2.62], "Sc": [2.87], "O": [3.06]}, "next_atom_beyond_those_A": 3.15, "Voronoi_volume_A3": 18.6, "from_the_nearest_Sc_site_A": 1.68}, "emptiest_Sc_site_before_it_was_emptied": {"height_A": -0.59, "neighbours_A": {"O": [2.06, 2.2]}, "next_atom_beyond_those_A": 2.79, "Voronoi_volume_A3": 18.4}, "nearest_atom_to_that_site_now_A": 1.9, "S_to_that_A": 2.91, "host_atoms_well_off_their_sites": 2, "over_the_lowest_form_eV": {"r²SCAN": 0.0}}, {"form": "B", "S": {"height_A": -1.12, "neighbours_A": {"Al": [2.29], "Sc": [2.5, 2.58, 2.77]}, "next_atom_beyond_those_A": 3.03, "Voronoi_volume_A3": 18.2, "from_the_nearest_Sc_site_A": 2.3}, "emptiest_Sc_site_before_it_was_emptied": {"height_A": -3.15, "neighbours_A": {"Al": [2.68, 2.8, 2.82, 2.85, 2.86, 2.88, 2.88, 2.89, 2.89, 2.92, 2.95]}, "next_atom_beyond_those_A": 3.87, "Voronoi_volume_A3": 17.1}, "nearest_atom_to_that_site_now_A": 2.32, "S_to_that_A": 5.04, "host_atoms_well_off_their_sites": 1, "over_the_lowest_form_eV": {"r²SCAN": 1.41}}, {"form": "C", "S": {"height_A": -3.23, "neighbours_A": {"Al": [2.4, 2.41, 2.49, 2.58, 2.97], "Sc": [2.66, 2.9]}, "next_atom_beyond_those_A": 3.38, "Voronoi_volume_A3": 17.2, "from_the_nearest_Sc_site_A": 2.07}, "emptiest_Sc_site_before_it_was_emptied": {"height_A": -3.01, "neighbours_A": {"Al": [2.86, 2.88, 2.88, 2.89, 2.89, 2.91, 2.93, 2.93, 2.94, 2.95]}, "next_atom_beyond_those_A": 3.47, "Voronoi_volume_A3": 19.4}, "nearest_atom_to_that_site_now_A": 1.34, "S_to_that_A": 3.73, "host_atoms_well_off_their_sites": 2, "over_the_lowest_form_eV": {"r²SCAN": 2.99}}], "main_hops": [{"hop": 1, "between_forms": ["C", "B"], "atoms_that_move_A": [["S", 4.34], ["Al", 1.38]], "S_at_the_top": {"height_A": -2.34, "neighbours_A": {"Al": [2.33, 2.37, 2.44], "Sc": [2.4]}, "next_atom_beyond_those_A": 3.3, "Voronoi_volume_A3": 18.8}, "top_over_its_two_ends_eV": {"r²SCAN": [0.9, 2.48]}, "top_over_the_lowest_form_eV": {"r²SCAN": 3.89}}], "lowest_route_along_[10-1]": {"hops_in_a_repeat": 23, "repeat_A": {"[10-1]": 8.67, "[-12-1]": 5.0}, "highest_hop": 1, "migration_barrier_eV": {"r²SCAN": 3.89, "PBEsol": 3.61, "RPBE": 3.59}}, "lowest_route_along_[-12-1]": {"hops_in_a_repeat": 23, "repeat_A": {"[10-1]": 8.67, "[-12-1]": 5.0}, "highest_hop": 1, "migration_barrier_eV": {"r²SCAN": 3.89, "PBEsol": 3.61, "RPBE": 3.59}}}], "result": {"in the perfect crystal": {"migration_barrier_eV": {"r²SCAN": 2.92, "PBEsol": 2.63, "RPBE": 2.46}}, "along [10-1]": {"migration_barrier_eV": {"r²SCAN": 3.89, "PBEsol": 3.61, "RPBE": 3.59}}, "along [-12-1]": {"migration_barrier_eV": {"r²SCAN": 3.89, "PBEsol": 3.61, "RPBE": 3.59}}, "easiest_top_over_the_lowest_state_in_the_perfect_crystal_eV": {"r²SCAN": -0.36, "PBEsol": -0.28, "RPBE": -0.27}, "easiest_direction_less_the_perfect_crystal_eV": {"r²SCAN": 0.97, "PBEsol": 0.99, "RPBE": 1.12}, "with_the_segregation_energy_counted": {"about": "That difference plus the segregation energy is the change in the activation energy of the flux that this defect carries, while it's dilute and in equilibrium with the perfect crystal. A strongly bound one soon fills its sites, and then gains less. Another defect may carry more.", "easiest_direction_less_the_perfect_crystal_eV": {"r²SCAN": -3.28, "PBEsol": -2.91, "RPBE": -2.73}, "agreement": "The methods agree on the sign. In r²SCAN, PBEsol and RPBE that flux has a lower activation energy along the interface. They span 0.55 eV, or 17% of the largest."}, "log10_rates": {"about": "The common logarithm of (kT/h) exp(−E/kT), per second, with that migration barrier as E. The prefactor is assumed, and entropies and correlation are left out, so it may be off by a few powers of ten. It's for a defect that is already there.", "at_100_C": {"easiest direction": {"r²SCAN": -39.6, "PBEsol": -35.9, "RPBE": -35.6, "spread": 4.0}, "perfect crystal": {"r²SCAN": -26.5, "PBEsol": -22.6, "RPBE": -20.3, "spread": 6.2}}, "at_400_C": {"easiest direction": {"r²SCAN": -16.0, "PBEsol": -13.9, "RPBE": -13.7, "spread": 2.3}, "perfect crystal": {"r²SCAN": -8.7, "PBEsol": -6.5, "RPBE": -5.3, "spread": 3.4}}}}, "structures": {"of": "S in place of Sc, with one Sc vacancy, at the interface, relaxed in r²SCAN", "cell_A": [[8.6688, 5.0049, 0.0], [-8.6688, 5.0049, 0.0], [-0.9895, 0.6145, 26.0755]], "interface_at_z_A": 13.04, "symbols": "Al Al Al Al Al Al Al Al Al Si Si Si Si O O O O O O O O Sc Sc Sc Al Al Al Al Al Al Al Al Al Al Al Al Al Al Al Al Al Al Al Al Al Al Al Al Al Al Al Al Al Al Al Al Al Al Al Al Al Al Al Al Al Al Al Al Al O O O O O O O O Si Si Si Si O O O O O O O O Si Si Si Si O O O O O O O O Si Si Si Si O O O O O O O O Si Si Si Si O O O O O O O O Al Al Al Al Al Al Sc Sc Sc Sc Sc Sc Sc Sc Sc Sc Sc Sc Sc Sc Sc S", "lowest_form_A": [[-0.45, 3.31, 24.2], [0.95, 0.93, 24.43], [4.86, -1.76, 24.42], [5.02, 3.24, 24.4], [6.53, 0.67, 23.71], [2.22, 3.28, 23.62], [2.31, 8.43, 23.85], [3.84, 5.72, 24.38], [-0.73, 8.46, 24.28], [2.35, 1.06, 21.57], [6.81, -1.49, 21.54], [7.24, 3.11, 21.75], [2.38, 6.01, 21.69], [2.1, 2.58, 21.96], [6.52, -0.01, 22.06], [7.32, 4.43, 22.68], [1.9, 7.37, 22.42], [2.56, 5.07, 23.05], [7.75, 2.05, 22.97], [7.21, -2.46, 22.8], [2.21, 0.18, 22.99], [6.62, 5.9, 24.07], [3.77, 0.8, 24.43], [0.77, 5.94, 24.16], [3.26, 1.03, 0.59], [4.71, -1.44, 0.65], [0.35, 1.08, 0.52], [0.37, 6.06, 0.51], [1.84, 3.61, 0.51], [6.14, 1.08, 0.63], [6.19, 6.04, 0.59], [7.56, 3.58, 0.49], [3.32, 6.04, 0.44], [6.16, -0.63, 2.93], [7.6, -3.1, 2.89], [3.25, -0.62, 2.93], [3.24, 4.41, 2.92], [4.71, 1.88, 2.96], [0.37, 4.4, 2.88], [0.38, 9.41, 2.9], [1.82, 6.9, 2.9], [6.16, 4.41, 2.96], [0.38, 2.74, 5.27], [1.82, 0.24, 5.29], [6.15, -2.27, 5.29], [6.16, 2.74, 5.3], [7.61, 0.24, 5.28], [3.26, 2.74, 5.3], [3.26, 7.74, 5.31], [4.71, 5.25, 5.31], [0.38, 7.75, 5.28], [3.29, 1.06, 7.67], [4.7, -1.45, 7.72], [0.38, 1.06, 7.62], [0.39, 6.09, 7.66], [1.82, 3.61, 7.65], [6.15, 1.09, 7.64], [6.13, 6.09, 7.69], [7.61, 3.59, 7.66], [3.28, 6.1, 7.73], [6.19, -0.53, 9.97], [7.66, -3.09, 9.95], [3.28, -0.53, 10.13], [3.25, 4.45, 10.13], [4.68, 1.89, 10.08], [0.41, 4.44, 10.0], [0.35, 9.42, 10.11], [1.82, 6.88, 10.16], [6.21, 4.42, 10.05], [4.11, 3.02, 13.3], [-0.21, 5.51, 13.5], [-0.16, 0.62, 13.49], [3.83, -2.3, 13.48], [1.16, 3.25, 13.49], [5.67, 0.85, 13.59], [5.48, 5.57, 13.53], [1.1, 8.3, 13.46], [0.34, 4.29, 14.47], [4.68, 1.83, 14.34], [4.63, 6.65, 14.38], [0.29, 9.42, 14.41], [3.4, 1.01, 14.9], [7.82, -1.59, 15.1], [7.76, 3.52, 15.03], [3.56, 5.69, 15.13], [1.17, 4.9, 15.68], [5.33, 2.65, 15.56], [5.44, -2.52, 15.51], [1.16, -0.02, 15.66], [2.55, 0.59, 16.21], [6.72, -1.88, 16.24], [6.69, 3.21, 16.22], [2.53, 5.51, 16.32], [2.39, 1.89, 17.16], [6.43, -0.47, 17.0], [6.35, 4.58, 17.0], [2.19, 6.94, 16.98], [3.12, 4.46, 17.39], [7.23, 2.08, 17.23], [7.24, -2.95, 17.35], [3.24, -0.59, 17.08], [2.8, 3.09, 18.18], [6.98, 0.67, 18.01], [6.96, 5.63, 18.06], [2.82, 8.1, 17.92], [4.09, 2.72, 19.07], [-0.25, 5.26, 18.63], [-0.31, 10.04, 18.58], [4.16, 7.54, 18.62], [1.53, 3.37, 19.12], [5.9, 0.85, 19.2], [5.94, 5.78, 19.32], [1.74, 8.43, 19.05], [0.46, 4.37, 19.78], [4.92, 1.77, 20.1], [4.82, 6.81, 19.89], [0.56, 9.3, 19.71], [3.84, 0.87, 20.93], [-0.65, 3.45, 20.48], [-0.37, 8.26, 20.55], [3.7, 6.03, 20.78], [1.15, 5.38, 20.85], [5.81, 2.7, 21.11], [5.48, -2.11, 20.85], [1.21, 0.44, 20.62], [0.21, 7.02, 12.42], [5.05, 4.37, 12.37], [2.66, 8.3, 12.4], [6.86, 0.42, 12.41], [2.57, 2.96, 12.31], [0.18, 1.91, 12.39], [1.82, 8.51, 0.46], [7.59, -1.39, 0.41], [4.68, 3.52, 0.67], [4.7, 6.88, 2.93], [1.82, 1.9, 2.91], [7.6, 1.92, 2.91], [7.6, 5.25, 5.28], [4.71, 0.22, 5.3], [1.82, 5.25, 5.28], [1.82, 8.59, 7.68], [7.61, -1.42, 7.62], [4.7, 3.58, 7.67], [4.75, 6.94, 10.24], [1.8, 1.9, 9.94], [7.58, 1.92, 10.0], [6.64, -1.99, 12.1]], "top_of_the_easiest_route_A": [[-0.45, 3.31, 24.2], [0.95, 0.93, 24.43], [4.86, -1.76, 24.42], [5.02, 3.24, 24.4], [6.53, 0.67, 23.71], [2.22, 3.28, 23.62], [2.31, 8.43, 23.85], [3.84, 5.72, 24.38], [-0.73, 8.46, 24.28], [2.35, 1.06, 21.57], [6.81, -1.49, 21.54], [7.24, 3.11, 21.75], [2.38, 6.01, 21.69], [2.1, 2.58, 21.96], [6.52, -0.01, 22.06], [7.32, 4.43, 22.68], [1.9, 7.37, 22.42], [2.56, 5.07, 23.05], [7.75, 2.05, 22.97], [7.21, -2.46, 22.8], [2.21, 0.18, 22.99], [6.62, 5.9, 24.07], [3.77, 0.8, 24.43], [0.77, 5.94, 24.16], [3.26, 0.95, 0.6], [4.71, -1.51, 0.64], [0.35, 1.01, 0.53], [0.37, 5.99, 0.5], [1.84, 3.53, 0.51], [6.15, 1.02, 0.62], [6.19, 5.97, 0.58], [7.57, 3.52, 0.49], [3.32, 5.97, 0.44], [6.18, -0.75, 2.91], [7.62, -3.22, 2.89], [3.26, -0.74, 2.91], [3.25, 4.28, 2.92], [4.72, 1.77, 2.95], [0.38, 4.27, 2.88], [0.39, 9.29, 2.88], [1.82, 6.77, 2.88], [6.17, 4.28, 2.94], [0.4, 2.56, 5.3], [1.83, 0.05, 5.28], [6.2, -2.45, 5.28], [6.18, 2.56, 5.27], [7.62, 0.06, 5.27], [3.26, 2.56, 5.31], [3.29, 7.56, 5.29], [4.73, 5.07, 5.3], [0.4, 7.56, 5.26], [3.23, 0.88, 7.65], [4.78, -1.68, 7.61], [0.47, 0.8, 7.7], [0.38, 5.84, 7.67], [1.85, 3.33, 7.78], [6.14, 0.85, 7.58], [6.18, 5.89, 7.72], [7.63, 3.34, 7.6], [3.3, 5.84, 7.71], [6.44, -1.41, 10.3], [7.94, -3.55, 10.04], [3.73, -2.4, 9.95], [3.4, 4.47, 10.19], [4.43, 2.03, 9.98], [0.43, 4.05, 10.13], [0.38, 9.03, 9.97], [1.47, 6.53, 10.42], [6.28, 4.25, 9.91], [3.26, 3.41, 13.86], [-0.53, 5.74, 13.98], [-0.03, 0.56, 13.34], [3.6, -1.86, 13.59], [0.77, 3.57, 13.27], [5.25, 1.78, 13.45], [5.7, 6.59, 13.25], [0.79, 8.09, 13.65], [0.24, 4.47, 14.51], [4.26, 2.43, 14.57], [4.58, 7.07, 14.34], [0.19, 9.4, 14.44], [3.51, 1.0, 15.02], [7.8, -1.66, 15.08], [7.49, 3.85, 15.1], [3.72, 5.88, 15.0], [1.32, 4.84, 15.63], [5.1, 2.94, 15.82], [5.33, -2.16, 15.56], [1.14, 0.01, 15.62], [2.5, 0.61, 16.27], [6.7, -1.72, 16.29], [6.54, 3.44, 16.34], [2.66, 5.54, 16.18], [2.36, 1.95, 17.14], [6.54, -0.26, 16.93], [6.24, 4.79, 17.15], [2.28, 6.95, 16.88], [3.24, 4.5, 17.28], [7.19, 2.28, 17.27], [7.17, -2.79, 17.41], [3.18, -0.56, 17.14], [2.8, 3.18, 18.13], [6.99, 0.86, 18.02], [6.96, 5.79, 18.17], [2.8, 8.07, 17.91], [4.03, 2.79, 19.09], [-0.27, 5.44, 18.68], [-0.29, 10.15, 18.58], [4.13, 7.55, 18.64], [1.49, 3.52, 19.0], [5.84, 0.93, 19.15], [6.01, 5.91, 19.46], [1.64, 8.37, 18.98], [0.42, 4.45, 19.76], [4.88, 1.83, 20.1], [4.8, 6.87, 19.95], [0.54, 9.31, 19.69], [3.83, 0.89, 20.91], [-0.69, 3.48, 20.42], [-0.41, 8.29, 20.51], [3.69, 6.03, 20.77], [1.14, 5.39, 20.86], [5.8, 2.73, 21.1], [5.42, -2.02, 20.9], [1.25, 0.41, 20.59], [-0.26, 6.82, 12.64], [5.48, 6.24, 11.39], [2.15, 8.13, 12.36], [5.95, 2.65, 12.01], [2.31, 3.11, 12.34], [1.3, 0.63, 11.89], [1.82, 8.43, 0.44], [7.6, -1.46, 0.41], [4.68, 3.45, 0.65], [4.71, 6.76, 2.94], [1.83, 1.78, 2.92], [7.62, 1.79, 2.89], [7.62, 5.07, 5.26], [4.72, 0.05, 5.26], [1.83, 5.07, 5.29], [-1.25, 6.58, 9.96], [7.65, -1.64, 7.67], [4.73, 3.38, 7.63], [1.87, -1.73, 7.65], [3.96, 0.13, 13.03], [7.75, -2.64, 12.83], [4.45, 9.82, 10.7]]}, "notes_on_the_results": {"doubts": ["For S in place of Sc, with one Sc vacancy, at the interface: in this narrow cell it can travel through its periodic image, by a closed row of displaced atoms or by leaving a part of itself behind, which is no lone defect's route. Such forms, and the hops whose proposed paths do so, were set aside. ", "For S in place of Sc, with one Sc vacancy, in the perfect crystal: its route in any direction passes a form with an atom on another element's site, and such routes weren't sought systematically.", "At the interface a lone Sc vacancy's lowest route passes through antisites in r²SCAN. Those weren't sought systematically beside the guest, so the guest's barrier may be too high, and its values don't compare with that vacancy's.", "In the perfect crystal a lone Sc vacancy's lowest route passes through antisites in r²SCAN. Those weren't sought systematically beside the guest, so the guest's barrier may be too high, and its values don't compare with that vacancy's."]}, "run_times": ["search for forms and paths on the learned potential PET-MAD, 3 runs (107 to 147 atoms): 26 to 6,896 s each on 16 vCPUs (Intel Xeon).", "r²SCAN relaxations of forms, paths and saddles in the DFT code, 31 runs (107 to 147 atoms): 11 to 296 s each on one H100.", "force constants on the learned potential PET-MAD, from which DFT's optimiser starts, 19 runs (107 to 147 atoms): 36 to 416 s each on 8 vCPUs (AMD EPYC, Intel Xeon).", "search for forms and paths on the learned potential PET-MAD, 29 runs (107 to 147 atoms): 3 to 4,332 s each on 8 vCPUs (AMD EPYC, Intel Xeon).", "r²SCAN single point, with a search for lower electronic states, in the DFT code, 4 runs (147 atoms): 33 to 59 s each on one H100.", "PBEsol stresses of the perfect crystal, for its lattice, in the DFT code (4 atoms): 5 s on 16 vCPUs (AMD EPYC).", "PBEsol single point, with a search for lower electronic states, in the DFT code, 2 runs (147 atoms): 21 to 25 s each on one H100.", "RPBE stresses of the perfect crystal, for its lattice, in the DFT code (4 atoms): 5 s on 16 vCPUs (AMD EPYC).", "RPBE single point, with a search for lower electronic states, in the DFT code, 2 runs (147 atoms): 21 to 22 s each on one H100.", "r²SCAN single point, with a search for lower electronic states, in the DFT code (148 atoms): 692 s on 16 vCPUs (AMD EPYC).", "PBEsol single point, with a search for lower electronic states, in the DFT code (148 atoms): 256 s on 16 vCPUs (AMD EPYC).", "RPBE single point, with a search for lower electronic states, in the DFT code (148 atoms): 283 s on 16 vCPUs (AMD EPYC).", "r²SCAN relaxations of forms, paths and saddles in the DFT code, 9 runs (107 atoms): 268 to 794 s each on 8 vCPUs (AMD EPYC, AMD EPYC 9755, Intel Xeon 6975P-C).", "r²SCAN single point, with a search for lower electronic states, in the DFT code, 6 runs (107 to 108 atoms): 405 to 882 s each on 8 vCPUs (AMD EPYC, AMD EPYC 9755).", "PBEsol single point, with a search for lower electronic states, in the DFT code, 3 runs (107 to 108 atoms): 139 to 224 s each on 8 vCPUs (AMD EPYC, AMD EPYC 9755).", "RPBE single point, with a search for lower electronic states, in the DFT code, 3 runs (107 to 108 atoms): 138 to 271 s each on 8 vCPUs (AMD EPYC, AMD EPYC 9755, Intel Xeon)."]}